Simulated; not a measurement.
{"formula": "Hg2V2O7", "space_group": "Pnma", "property": "Bader charges", "method": {"name": "r²SCAN, with Bader's analysis of the density", "program": "our DFT code", "known_error": "In our tests on over 100 crystals, our DFT code's and VASP's mean charges of an element differed by 0.01 e in the median, and by about 0.3 e at most, in perchlorates, where our DFT code's match a calculation with all the electrons."}, "notes": ["Sites are numbered by element in the order of the structure's list, and are given only where an element's atoms differ by 0.05 e or more.", "A Bader charge is not an oxidation state: in a salt it's usually smaller, and in an alloy it also counts how the atoms share the space.", "Our own script averages the atoms' charges, and gives any maximum of the density on a bond between two like atoms of a non-metal or metalloid to those atoms.", "The values leave out spin–orbit coupling.", "The remaining notes are on the crystal's structure and ground state.", "The gap in r²SCAN is typically 20 to 30% too narrow, by our tests."], "structure": {"cell": {"a": 7.138, "b": 3.605, "c": 21.87}, "sites": [["Hg", "4c", 0.0339, 0.25, 0.1276], ["Hg", "4c", 0.227, 0.25, 0.7524], ["V", "4c", 0.0244, 0.25, 0.3819], ["V", "4c", 0.2954, 0.25, 0.9802], ["O", "4c", 0.0934, 0.25, 0.9456], ["O", "4c", 0.1262, 0.25, 0.4713], ["O", "4c", 0.2248, 0.25, 0.3416], ["O", "4c", 0.2564, 0.25, 0.0565], ["O", "4c", 0.3594, 0.25, 0.1719], ["O", "4c", 0.4714, 0.25, 0.9059], ["O", "4c", 0.4722, 0.25, 0.7014]], "relaxed_in": "r²SCAN", "starting_structure": "a measured one from the Crystallography Open Database"}, "values": {"mean_charges_e": {"Hg": 1.15, "V": 2.3, "O": -0.99}, "charges_of_unlike_sites_e": {"Hg1": 1.22, "Hg2": 1.09, "O1": -0.86, "O2": -1.16, "O3": -0.94, "O4": -0.96, "O5": -0.94, "O6": -1.12, "O7": -0.95}, "mean_basin_volumes_Å3": {"Hg": 18.8, "V": 6.6, "O": 12.8}}, "ground_state": {"method": "r²SCAN", "program": "our DFT code", "energy_above_hull_meV_per_atom": 0, "magnetic_order": "none"}, "run_times": {"this_property": ["Our DFT code, r²SCAN single point with Bader charges (44 atoms, 80 k-points): 51 s on 16 vCPUs (Intel Xeon)."]}}